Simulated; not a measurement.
{"formula": "Sr2CoGa3", "space_group": "P6_3/mmc", "property": "altermagnetism and spin splitting", "method": {"name": "r²SCAN", "program": "dft", "known_error": "Its classing of a given order agreed with a second analysis for all 137 antiferromagnets in our tests, so it is as sure as the calculated order and structure."}, "notes": ["The remaining notes are on the crystal's structure and ground state.", "r²SCAN puts the magnetic metals Cr, Fe and Co too low in energy beside many of their compounds, so one that has been made can seem unstable, most of all where that element is among its competing phases.", "r²SCAN can give a metal moments that are too large, or that the real one lacks, and can choose the wrong order."], "caution": "Some of these results are doubtful; see the notes after them.", "structure": {"cell": {"a": 5.957, "c": 8.499}, "sites": [["Sr", "4f", "1/3", "2/3", 0.05], ["Co", "2a", 0, 0, 0], ["Ga", "6h", 0.8521, 0.7042, 0.25]], "relaxed_in": "r²SCAN", "starting_structure": "a calculated one from the Alexandria database"}, "values": {"is_altermagnet": false, "largest_spin_moment_within_a_sphere_μB": 1.64, "best_other_order_less_best_altermagnet_meV_per_magnetic_atom": -1.4}, "ground_state": {"method": "r²SCAN", "program": "dft", "energy_above_hull_meV_per_atom": 176, "magnetic_order": "antiferromagnetic"}, "notes_on_the_results": {"notes": ["In the calculated order, spins are opposed in all of the Co–Co pairs at 4.25 Å and in 2/3 at 5.96 Å. The real crystal's pattern can be another.", "It isn't an altermagnet, since a translation takes one spin's atoms to the other's, which makes the two spins' bands the same at every k-point. Of the orders that were searched, the best altermagnet lies within 4 meV per Co of it, which is too close to rank."]}}